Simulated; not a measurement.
{"formula": "LaNiSn", "space_group": "C2/m", "property": "optical response and colour of a metal", "method": {"name": "r²SCAN", "program": "dft", "known_error": "In our tests on 21 metals, its reflectance near 633 nm missed the measured one by 4 percentage points in the median, but by 19 to 28 in copper, TiN and AuAl₂, and in an earlier test by 38 in VN."}, "notes": ["The spectrum is that of independent particles, without local fields or spin–orbit coupling. The free electrons' damping isn't calculated, but taken as 0.1 eV. The transitions between bands are smeared by 0.1 eV, and their lifetimes, which would smooth peaks and dips, are left out.", "A reflectance is a flat surface's at normal incidence, and the colour is that of its mirror reflection in daylight. They and ε are means over polarisations. The film is free-standing and has that mean ε, and the sunlight is AM1.5G. The sphere is far smaller than the wavelength, and a value for a range is a mean over photon energy. The dip is the lowest clear local minimum from 390 to 750 nm, and its place is only rough.", "r²SCAN misplaces the f levels of La, so the transitions from or to them are unreliable.", "The lowest plasmon is taken as the first energy at which ε₁ rises through zero with an ε₂ under 2, or under 5 if that zero is sharp. The strongest peak of energy loss can lie far higher. Over 8 eV ε₁ often grazes zero, so the plasmon can be many eV wide, and another zero could have counted. Its energy hasn't been tested against measurement."], "caution": "The crystal's structure or ground state is in some doubt; see the notes after the results.", "structure": {"cell": {"a": 11.869, "b": 4.363, "c": 5.433, "beta": 94.25}, "sites": [["La", "4i", 0.1183, 0, 0.3122], ["Ni", "4i", 0.2159, 0, 0.8771], ["Sn", "4i", 0.3959, 0, 0.1901]], "relaxed_in": "r²SCAN", "starting_structure": "a calculated one from the Alexandria database"}, "values": {"unscreened_plasma_energy_of_free_electrons_eV": 3.44, "least_unscreened_plasma_energy_over_polarisations_eV": 3.31, "polarisation_of_plasmon_and_onset": "none, as they are those of the mean ε", "lowest_plasmon_eV": 13.07, "interband_onset_eV": null, "reflectance_percent": {"450 nm": 43, "550 nm": 47, "633 nm": 46, "650 nm": 46}, "permittivity_at_633_nm": {"ε1": 2.9, "ε2": 15}, "dip_in_reflectance": {"wavelength_nm": 430, "reflectance_percent": 42}, "interband_ε2": {"0.5 eV": 55, "0.75 eV": 36, "1 eV": 26, "1.25 eV": 20, "1.5 eV": 18, "2 eV": 15, "3 eV": 13, "5 eV": 8.4}, "colour_CIELAB": {"L*": 74, "a*": -1, "b*": 3, "C*": 4}, "sunlight_absorbed_by_an_opaque_piece_percent": 47, "daylight_through_a_10_nm_film_percent": 29, "width_of_hyperbolic_range_eV": 0.0, "absorption_of_a_small_sphere_in_water_um2_per_um3": {"400 to 700 nm": 16, "700 to 1350 nm": 7.2}, "mean_interband_ε2_from_800_to_2500_nm": 29}, "ground_state": {"method": "r²SCAN", "program": "dft", "energy_above_hull_meV_per_atom": 14, "magnetic_order": "none"}, "notes_on_the_results": {"notes": ["The free electrons' plasma energy is 3.44 eV (3.7 at 35° from a, 3.3 at 31° from c and 3.3 along b). The mean ε₁ first rises through zero at 1.62 eV, but with an ε₂ of 17 that is too damped to count as a plasmon. The lowest zero that is sharp, or has little loss, is the plasmon at 13.07 eV.", "The mean ε₂ of the transitions between bands is already over 1 at 0.3 eV, the lowest energy that is looked at, so no onset is given. A clear window, in which it stays under 1 just above the plasmon, is looked for only where the plasmon lies under 5 eV.", "At 633 nm, depending on the polarisation, the reflectance runs from 44 to 49%, a contrast of 5 points.", "The absorption of a small sphere of it in water has no strong, clear peak between 0.5 and 5 eV, but rises to 62 μm² per μm³ by 5 eV. The sphere's plasmon needs ε₁ near −3.5 and a small ε₂.", "From 3.23 eV to 3.90 eV, ε₁ is negative for one polarisation and positive for another, and that is the widest of several such stretches. But to count as hyperbolic it has to be larger in size than ε₂ in both, and no such range is 0.05 eV wide. Within that stretch it comes nearest at 3.72 eV, where ε is −0.68 + 12i at 16° from a and 0.62 + 11i along b.", "The remaining notes are on the crystal's structure and ground state.", "Another structure of this formula, one from the Materials Project in space group Pnma, lies 12 meV per atom below the crystal."]}, "run_times": {"this_property": ["r²SCAN single point with independent-particle optics (6 atoms, 480 k-points, 240-point k-mesh for the optics, 119 bands, k·p interpolation between the k-points): 4.0 min on 4 vCPUs (Intel Xeon)."]}}